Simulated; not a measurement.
{"formula": "Sr2NiAuIn4", "space_group": "Amm2", "property": "Mössbauer parameters", "of": {"nucleus": "197Au"}, "method": {"name": "r²SCAN", "program": "dft", "known_error": "Those of linear gold(I) were 11 to 38% too small, and those of square-planar gold(III) up to 1.9 mm/s off, most of all where the measured one is near zero."}, "notes": ["Spin–orbit coupling is left out, which can move the gradients at and beside Au and In. In our tests it moved some heavy elements' by next to nothing, and Bi's in Bi₂Se₃ by over half.", "The line was fitted to shifts from −1.47 to +2.45 mm/s, so one outside that range may be further off."], "values": {"sites": {"Au": {"isomer_shift_mm_per_s": null, "quadrupole_splitting_mm_per_s": 1.02, "Vzz_1e21_V_per_m2": 9.1, "asymmetry": 0.61, "Vzz_axis": "along c"}}}, "structure": {"cell": {"a": 7.842, "b": 4.452, "c": 11.377}, "sites": [["Sr", "2a", 0, 0, 0], ["Sr", "2b", 0.5, 0, 0.1119], ["Ni", "2a", 0, 0, 0.2744], ["Au", "2b", 0.5, 0, 0.8311], ["In", "4c", 0.1852, 0, 0.7092], ["In", "4c", 0.2901, 0, 0.3968]], "relaxed_in": "r²SCAN", "starting_structure": "a calculated one from the Open Quantum Materials Database"}, "ground_state": {"method": "r²SCAN", "program": "dft", "energy_above_hull_meV_per_atom": 52, "magnetic_order": "none"}, "notes_on_the_results": {"notes": ["The parameters are for atoms at rest. Velocities are for the γ ray of 77.3 keV. The splitting has the sign of eQVzz, for the ground level's tabulated quadrupole moment Q of +547 mb (Stone, IAEA, INDC(NDS)-0833, 2021).", "At Au the isomer shift comes out as +4.10 mm/s.", "By Löwdin's projections in the DFT code, Au's d orbitals hold 9.61 electrons, and dxy + dx²−y² − (dxz + dyz)/2 − dz² is −0.03, with z along the axis of Vzz. These counts move charge from anions to cations, so they compare only between sites with like neighbours, and to about 0.03 electron. A positive imbalance makes Vzz more positive, but uneven p orbitals, which aren't counted, often outweigh it.", "The isomer shift is against a source in Pt, from the density at the nucleus by a straight line that is fitted to the measured shifts of 12 sites. It misses those by nearly a fifth of their range, so the shift isn't given as a value."]}, "run_times": {"this_property": ["r²SCAN single point with electric field gradients (8 atoms, 2,160 k-points): 1.7 min on 4 vCPUs (Intel Xeon).", "r²SCAN single point with electric field gradients on a coarser k-mesh as a check (8 atoms, 960 k-points): 2.1 min on 4 vCPUs (Intel Xeon).", "r²SCAN single point (8 atoms, 540 k-points): 69 s on 4 vCPUs (AMD EPYC).", "Together these used 20 vCPU-minutes."]}}